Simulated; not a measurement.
{"material": "amorphous GaTbO₃ on monolayer WSe₂", "family": "amorphous insulators on monolayer channels", "design": {"channel": "WSe2", "host": "Ga", "guest": "Tb", "share": 0.5, "nitrogen": 0}, "what": "one periodic stack of amorphous GaTbO₃ and monolayer WSe₂, with two interfaces", "formula": "Ga26Tb26W12H8O82Se24", "method": "A stack is periodic, with one perfect trigonal prismatic sheet of 12 formula units between the two faces of a film of the insulator. The film was melted and quenched alone by the learned potential PET-MAD, with every mass set to 25 u, and four hydrogens on each face, which extra anions balance (two H₂O in an oxide). Restraints kept it within 21 Å, the anions apart, and each hydrogen on an anion near its face. That potential, with D3's dispersion, laid the sheet on the film and set the stack's height. Then r²SCAN+rVV10 relaxed its atoms for up to about eight steps at Γ, and r²SCAN at one other k-point lined up the sheet and the film's middle by the potentials at their atoms. The insulator's edges are medians over 6 cells of the glass alone, which PET-MAD quenched and r²SCAN relaxed. They are from PBE0 with 1/ε∞ of exact exchange, in one snapshot of PET-MAD's zero-point and 300 K vibrations. The sheet is cut from the 2H crystal, as r²SCAN+rVV10 relaxes that. Its edges are the free sheet's in HSE06, each moved as spin–orbit coupling moves r²SCAN's. The code is our DFT code, but for the crystal, the spin–orbit shifts and the glass's ε∞, which are VASP's.", "check_against_measurements": {"summary": "This method failed its check, against 20 barriers for holes by photoemission on MoS₂ and WS₂ of one or more layers. A change of insulator was 1.31 eV off (root mean square), where 0.5 was allowed and predicting no change gives 1.28. The values were 1.0 eV off, and the worst, one each of TiO₂ and ZnO, 2.5 eV. Three changes of channel on silica were 0.95 eV off, against 0.57. Six conduction edges by internal photoemission were from 0.4 eV too low to 1.4 eV too high. These figures are from before hydrogen was tethered to the anions in the melt. The channel's gap, which the barrier for electrons subtracts, is unchecked, as are the density, the permittivity and the bonds.", "properties": {}}, "known_limit": "Where our DFT code holds a lanthanide's 4f shell in the core, it uses pslibrary's PAW files with an added f projector. That projector was set by agreement with VASP, so a repeat in VASP isn't wholly independent.", "caveats": ["The barriers rest on the dipoles of the film's faces, which the potential and the assumed amount of hydrogen set, and the standard errors leave that out. The potential feels no long-range field, and nothing keeps a film unpolarised. So a stack's barriers are for the film's middle, between faces whose own can differ by 2 eV. An insulator that is grown on a sheet may meet it quite differently, and its screening of the sheet's gap isn't included.", "A stack has a gap if r²SCAN gives it over 0.3 eV at its one k-point. The others are averaged in, and the mean is unsound if they are the majority.", "The learned potential treated Tb as Y. DFT has Tb with its 4f shell in the core, so the edges leave out any 4f levels.", "By our own rule, a cell is partly crystallised if its cations' strongest Bragg peak is over half a perfect crystal's. Glassy ones have 0.15 to 0.4 of it, and some lie between.", "The hybrid's gaps of these glasses can miss those of real films by about 2 eV either way. Silica's is 9.9 eV against a measured 8.9 (Afanas'ev and Stesmans, 2000).", "The quick quench leaves defects in some films, such as molecules of water, or silicon with under four anions."], "this_stack": {"electron_barrier_ev": 0.97, "hole_barrier_ev": 2.461, "r2scan_gap_at_one_k_point_ev": 2.246}, "mean_of_all_stacks": {"electron_barrier_ev": 1.194, "hole_barrier_ev": 2.238, "percent_with_a_gap": 100.0}, "partly_crystallised": false, "strongest_bragg_peak_of_the_cations": 0.187, "closest_pair_across_without_hydrogen": {"atoms": "Se–O", "angstrom": 3.08}, "hydrogens_on_no_anion": 0, "oxygens_with_two_or_more_hydrogens": 0, "quench_ps": 15.0, "structure_from_learned_potential": {"lattice_angstrom": [[11.424, 0.0, 0.0], [-5.712, 9.894, 0.0], [0.0, 0.0, 25.981]], "sites_fractional": [["W", 0.1591, 0.6735, 0.0716], ["Se", 0.8266, 0.3408, 0.008], ["Se", 0.8247, 0.3407, 0.1361], ["W", 0.3254, 0.0069, 0.0712], ["Se", 0.9912, 0.6718, 0.0076], ["Se", 0.992, 0.6741, 0.1353], ["W", 0.1598, 0.1747, 0.0717], ["Se", 0.8257, 0.8418, 0.0066], ["Se", 0.8259, 0.8405, 0.135], ["W", 0.3269, 0.5069, 0.0724], ["Se", 0.9923, 0.1751, 0.0087], ["Se", 0.9911, 0.1733, 0.1353], ["W", 0.4919, 0.8407, 0.0715], ["Se", 0.161, 0.5064, 0.0088], ["Se", 0.1596, 0.508, 0.1362], ["W", 0.4922, 0.341, 0.0713], ["Se", 0.159, 0.0087, 0.0075], ["Se", 0.1582, 0.0057, 0.1348], ["W", 0.6588, 0.6741, 0.071], ["Se", 0.3252, 0.3408, 0.0075], ["Se", 0.3264, 0.3401, 0.1359], ["W", 0.824, 0.0068, 0.0714], ["Se", 0.4911, 0.6735, 0.0075], ["Se", 0.4934, 0.6749, 0.1357], ["W", 0.6592, 0.1741, 0.0715], ["Se", 0.325, 0.8403, 0.0078], ["Se", 0.3251, 0.8408, 0.1355], ["W", 0.8246, 0.5063, 0.0717], ["Se", 0.4926, 0.174, 0.0073], ["Se", 0.4917, 0.1739, 0.1351], ["W", 0.9917, 0.8401, 0.0708], ["Se", 0.6587, 0.5071, 0.0072], ["Se", 0.6585, 0.5076, 0.1353], ["W", 0.9921, 0.3416, 0.0724], ["Se", 0.6582, 0.0072, 0.0074], ["Se", 0.6582, 0.0072, 0.1356], ["O", 0.5343, 0.0874, 0.8776], ["Ga", 0.2622, 0.697, 0.5206], ["Tb", 0.4497, 0.5834, 0.5575], ["O", 0.3676, 0.551, 0.3755], ["O", 0.9086, 0.1381, 0.3087], ["Tb", 0.5789, 0.8417, 0.4554], ["Tb", 0.6399, 0.7633, 0.6756], ["Tb", 0.505, 0.528, 0.3256], ["O", 0.8724, 0.684, 0.4455], ["O", 0.7665, 0.3704, 0.44], ["O", 0.6765, 0.7164, 0.2896], ["Tb", 0.9462, 0.6215, 0.8779], ["O", 0.9942, 0.8945, 0.3554], ["O", 0.1325, 0.5198, 0.4872], ["O", 0.3596, 0.0685, 0.732], ["Ga", 0.2183, 0.5053, 0.3294], ["O", 0.4376, 0.9398, 0.7944], ["O", 0.8139, 0.1936, 0.5949], ["Tb", 0.6307, 0.4546, 0.7661], ["O", 0.4098, 0.0113, 0.3145], ["O", 0.3011, 0.132, 0.5382], ["O", 0.975, 0.1064, 0.8246], ["O", 0.7485, 0.1316, 0.3987], ["Ga", 0.0635, 0.8301, 0.5473], ["O", 0.4542, 0.3276, 0.2838], ["O", 0.538, 0.0996, 0.636], ["O", 0.7906, 0.2915, 0.6938], ["O", 0.9575, 0.073, 0.3994], ["Ga", 0.8446, 0.5165, 0.5832], ["O", 0.6273, 0.6683, 0.4963], ["O", 0.4544, 0.926, 0.4109], ["Ga", 0.4972, 0.9038, 0.8552], ["Tb", 0.3173, 0.0314, 0.65], ["Ga", 0.557, 0.4385, 0.6326], ["Tb", 0.9693, 0.0871, 0.4886], ["O", 0.9304, 0.2566, 0.4809], ["O", 0.2473, 0.333, 0.7689], ["Ga", 0.0106, 0.525, 0.7835], ["Tb", 0.7717, 0.7968, 0.5563], ["O", 0.0344, 0.8226, 0.7356], ["O", 0.5855, 0.2307, 0.3565], ["O", 0.7584, 0.6457, 0.7147], ["O", 0.9652, 0.5514, 0.6377], ["Tb", 0.9188, 0.1006, 0.6474], ["Tb", 0.0312, 0.3773, 0.5571], ["O", 0.1307, 0.1848, 0.9088], ["Tb", 0.2324, 0.8501, 0.7588], ["O", 0.2478, 0.6647, 0.308], ["O", 0.0799, 0.3855, 0.3756], ["O", 0.7482, 0.9569, 0.5115], ["Ga", 0.6989, 0.6498, 0.4359], ["O", 0.094, 0.5518, 0.7221], ["O", 0.3933, 0.6735, 0.4838], ["Ga", 0.2271, 0.6284, 0.8719], ["O", 0.7646, 0.8511, 0.7629], ["O", 0.6051, 0.4948, 0.3947], ["Ga", 0.6749, 0.7646, 0.8254], ["O", 0.9937, 0.1134, 0.7257], ["Ga", 0.932, 0.2136, 0.3757], ["O", 0.6304, 0.9577, 0.3195], ["O", 0.7505, 0.4262, 0.886], ["O", 0.0831, 0.6868, 0.3927], ["Ga", 0.2327, 0.2111, 0.5833], ["O", 0.8565, 0.8831, 0.6365], ["O", 0.8445, 0.7662, 0.8421], ["O", 0.6019, 0.0952, 0.4981], ["O", 0.315, 0.8431, 0.6849], ["Tb", 0.8137, 0.9119, 0.3379], ["O", 0.0791, 0.3624, 0.6496], ["Ga", 0.1301, 0.0734, 0.3898], ["O", 0.4012, 0.5984, 0.6774], ["O", 0.5481, 0.598, 0.7996], ["Tb", 0.0408, 0.9936, 0.8785], ["Tb", 0.2725, 0.8199, 0.3548], ["Tb", 0.5837, 0.0706, 0.7261], ["O", 0.7021, 0.987, 0.6807], ["Tb", 0.9686, 0.5465, 0.4574], ["O", 0.2473, 0.5855, 0.5773], ["Ga", 0.6091, 0.3407, 0.4125], ["Ga", 0.5754, 0.0578, 0.3613], ["Ga", 0.023, 0.8043, 0.4081], ["O", 0.0616, 0.5232, 0.9033], ["O", 0.9593, 0.3641, 0.8127], ["O", 0.4574, 0.3464, 0.8265], ["Ga", 0.121, 0.1527, 0.778], ["O", 0.8366, 0.1863, 0.902], ["Ga", 0.3367, 0.2525, 0.4825], ["O", 0.3824, 0.3838, 0.6027], ["Tb", 0.3771, 0.008, 0.4803], ["O", 0.6747, 0.3837, 0.6063], ["O", 0.0988, 0.8367, 0.8991], ["Tb", 0.6038, 0.9897, 0.5729], ["O", 0.0736, 0.2022, 0.5624], ["O", 0.1373, 0.7583, 0.5035], ["Tb", 0.2513, 0.4566, 0.4432], ["O", 0.1396, 0.6776, 0.8189], ["O", 0.8922, 0.4455, 0.5331], ["O", 0.1913, 0.9629, 0.4228], ["O", 0.6822, 0.7802, 0.3981], ["O", 0.1462, 0.1376, 0.2367], ["O", 0.1813, 0.048, 0.8113], ["O", 0.8887, 0.6893, 0.5719], ["O", 0.269, 0.4925, 0.8569], ["Tb", 0.2483, 0.645, 0.6569], ["Tb", 0.7503, 0.2517, 0.8379], ["Ga", 0.7078, 0.2484, 0.6299], ["O", 0.4977, 0.3881, 0.6981], ["O", 0.2067, 0.1548, 0.6507], ["Ga", 0.9658, 0.4167, 0.6795], ["Tb", 0.0571, 0.3101, 0.8798], ["Ga", 0.8432, 0.0374, 0.7706], ["O", 0.2902, 0.4338, 0.2839], ["O", 0.3648, 0.4163, 0.5008], ["O", 0.6109, 0.2524, 0.7785], ["O", 0.9843, 0.921, 0.5212], ["Ga", 0.3789, 0.4513, 0.8193], ["O", 0.1347, 0.8726, 0.6126], ["Tb", 0.9443, 0.7542, 0.6584], ["Ga", 0.4249, 0.1765, 0.3207], ["Ga", 0.2634, 0.2644, 0.2793], ["O", 0.3944, 0.8796, 0.5396], ["Ga", 0.873, 0.7436, 0.7704], ["O", 0.1833, 0.2097, 0.4442], ["O", 0.2577, 0.1673, 0.3397], ["O", 0.7233, 0.0881, 0.7862], ["O", 0.5814, 0.7973, 0.5924], ["O", 0.8679, 0.563, 0.7935], ["O", 0.353, 0.7909, 0.8945], ["Tb", 0.2912, 0.3719, 0.6855], ["O", 0.4585, 0.2226, 0.4491], ["Tb", 0.4087, 0.1425, 0.8131], ["Ga", 0.7567, 0.2129, 0.4656], ["O", 0.6338, 0.6117, 0.6115], ["O", 0.6349, 0.8689, 0.8647], ["H", 0.8538, 0.156, 0.2855], ["H", 0.6962, 0.7123, 0.2537], ["H", 0.5609, 0.9056, 0.2947], ["H", 0.1104, 0.1755, 0.2124], ["H", 0.6861, 0.4056, 0.9133], ["H", 0.7935, 0.089, 0.904], ["H", 0.5333, 0.0967, 0.9146], ["H", 0.186, 0.8453, 0.9068]]}, "structure_after_r2scan": {"lattice_angstrom": [[11.424, 0.0, 0.0], [-5.712, 9.894, 0.0], [0.0, 0.0, 25.981]], "sites_fractional": [["W", 0.0987, 0.6286, 0.0775], ["Se", 0.7653, 0.2958, 0.0135], ["Se", 0.7644, 0.2962, 0.1424], ["W", 0.2641, 0.9614, 0.0776], ["Se", 0.9314, 0.6285, 0.0129], ["Se", 0.9321, 0.6292, 0.1415], ["W", 0.0992, 0.1299, 0.0786], ["Se", 0.765, 0.7967, 0.0133], ["Se", 0.7651, 0.7952, 0.1418], ["W", 0.2659, 0.4623, 0.0783], ["Se", 0.9322, 0.129, 0.0144], ["Se", 0.9311, 0.1291, 0.1426], ["W", 0.4308, 0.7956, 0.0775], ["Se", 0.0988, 0.4603, 0.0141], ["Se", 0.0987, 0.4629, 0.1425], ["W", 0.432, 0.2963, 0.078], ["Se", 0.0984, 0.965, 0.0137], ["Se", 0.0982, 0.9615, 0.1422], ["W", 0.598, 0.629, 0.0775], ["Se", 0.265, 0.2956, 0.0137], ["Se", 0.2668, 0.2969, 0.1426], ["W", 0.7644, 0.9624, 0.0782], ["Se", 0.4308, 0.6287, 0.0132], ["Se", 0.4325, 0.6301, 0.1422], ["W", 0.5986, 0.1293, 0.0779], ["Se", 0.2642, 0.7951, 0.0131], ["Se", 0.2643, 0.7951, 0.1421], ["W", 0.7645, 0.4622, 0.0776], ["Se", 0.4316, 0.1291, 0.0136], ["Se", 0.431, 0.1284, 0.142], ["W", 0.9321, 0.7961, 0.0774], ["Se", 0.5977, 0.462, 0.0132], ["Se", 0.5987, 0.4631, 0.1421], ["W", 0.9312, 0.2956, 0.0783], ["Se", 0.5984, 0.9626, 0.0133], ["Se", 0.5971, 0.962, 0.1422], ["O", 0.5471, 0.0937, 0.876], ["Ga", 0.2934, 0.7209, 0.5197], ["Tb", 0.4796, 0.6023, 0.5548], ["O", 0.3736, 0.6062, 0.3677], ["O", 0.9125, 0.1651, 0.3195], ["Tb", 0.618, 0.8752, 0.4532], ["Tb", 0.6626, 0.7726, 0.6758], ["Tb", 0.5072, 0.5426, 0.3237], ["O", 0.8998, 0.6859, 0.4357], ["O", 0.786, 0.3814, 0.4266], ["O", 0.6847, 0.7265, 0.2894], ["Tb", 0.9515, 0.619, 0.8756], ["O", 0.0147, 0.9093, 0.3551], ["O", 0.1573, 0.5409, 0.4871], ["O", 0.3564, 0.071, 0.7304], ["Ga", 0.1998, 0.502, 0.3254], ["O", 0.4348, 0.9431, 0.7957], ["O", 0.8453, 0.2146, 0.5989], ["Tb", 0.6429, 0.4564, 0.7652], ["O", 0.4165, 0.0079, 0.3159], ["O", 0.3239, 0.1561, 0.5333], ["O", 0.9793, 0.1169, 0.8187], ["O", 0.7461, 0.1234, 0.407], ["Ga", 0.0895, 0.8402, 0.5484], ["O", 0.4548, 0.3269, 0.28], ["O", 0.5651, 0.1184, 0.639], ["O", 0.8251, 0.3331, 0.6962], ["O", 0.9733, 0.0835, 0.4014], ["Ga", 0.8604, 0.5149, 0.5699], ["O", 0.6611, 0.6873, 0.4931], ["O", 0.4739, 0.9419, 0.4156], ["Ga", 0.5, 0.9073, 0.856], ["Tb", 0.336, 0.0465, 0.6482], ["Ga", 0.5828, 0.4515, 0.6306], ["Tb", 0.0009, 0.1038, 0.489], ["O", 0.9507, 0.2702, 0.4685], ["O", 0.2653, 0.3383, 0.7677], ["Ga", 0.0199, 0.537, 0.7769], ["Tb", 0.7976, 0.8115, 0.5558], ["O", 0.0422, 0.8325, 0.7329], ["O", 0.5996, 0.2381, 0.3501], ["O", 0.7687, 0.6489, 0.7117], ["O", 0.9996, 0.5308, 0.6148], ["Tb", 0.9637, 0.1146, 0.6414], ["Tb", 0.0585, 0.4063, 0.5567], ["O", 0.1069, 0.1749, 0.913], ["Tb", 0.2368, 0.8484, 0.7545], ["O", 0.2157, 0.6436, 0.2925], ["O", 0.0806, 0.4135, 0.3813], ["O", 0.7803, 0.9809, 0.5139], ["Ga", 0.729, 0.6664, 0.4315], ["O", 0.1032, 0.5941, 0.7132], ["O", 0.4249, 0.7006, 0.4819], ["Ga", 0.236, 0.6335, 0.8707], ["O", 0.7757, 0.8553, 0.7597], ["O", 0.613, 0.5084, 0.3916], ["Ga", 0.6812, 0.7702, 0.8216], ["O", 0.0146, 0.1242, 0.7211], ["Ga", 0.9381, 0.2271, 0.3906], ["O", 0.6226, 0.9494, 0.3235], ["O", 0.7485, 0.4283, 0.8774], ["O", 0.1402, 0.7223, 0.3917], ["Ga", 0.2611, 0.2363, 0.5786], ["O", 0.8826, 0.8889, 0.637], ["O", 0.8473, 0.7695, 0.8394], ["O", 0.6237, 0.1248, 0.5043], ["O", 0.3637, 0.8673, 0.6863], ["Tb", 0.8399, 0.9324, 0.3356], ["O", 0.1206, 0.3859, 0.6521], ["Ga", 0.1442, 0.0881, 0.3902], ["O", 0.4258, 0.6115, 0.6766], ["O", 0.5577, 0.6019, 0.7948], ["Tb", 0.0314, 0.9922, 0.8743], ["Tb", 0.326, 0.7993, 0.3471], ["Tb", 0.5758, 0.058, 0.7262], ["O", 0.7404, 0.0063, 0.6857], ["Tb", 0.998, 0.5446, 0.4405], ["O", 0.2805, 0.6038, 0.5745], ["Ga", 0.6243, 0.3538, 0.4046], ["Ga", 0.5897, 0.0693, 0.3649], ["Ga", 0.0595, 0.8237, 0.4052], ["O", 0.0699, 0.525, 0.9011], ["O", 0.9713, 0.3756, 0.8048], ["O", 0.4739, 0.3544, 0.8281], ["Ga", 0.1294, 0.1596, 0.7765], ["O", 0.8477, 0.21, 0.9019], ["Ga", 0.3605, 0.274, 0.4761], ["O", 0.4095, 0.4016, 0.6001], ["Tb", 0.3915, 0.0198, 0.48], ["O", 0.7028, 0.3981, 0.605], ["O", 0.0868, 0.8339, 0.9008], ["Tb", 0.6307, 0.011, 0.5742], ["O", 0.1025, 0.2332, 0.5594], ["O", 0.1746, 0.7871, 0.5026], ["Tb", 0.283, 0.4898, 0.4399], ["O", 0.1483, 0.6807, 0.8165], ["O", 0.8875, 0.4284, 0.518], ["O", 0.1915, 0.9877, 0.4342], ["O", 0.7117, 0.8008, 0.3968], ["O", 0.1181, 0.1295, 0.2487], ["O", 0.1872, 0.0565, 0.8128], ["O", 0.9126, 0.6922, 0.5673], ["O", 0.2809, 0.4988, 0.8552], ["Tb", 0.281, 0.6674, 0.6535], ["Tb", 0.7612, 0.2541, 0.8319], ["Ga", 0.7363, 0.2666, 0.6349], ["O", 0.5163, 0.3898, 0.6944], ["O", 0.2163, 0.1653, 0.6441], ["Ga", 0.9973, 0.434, 0.6739], ["Tb", 0.0646, 0.3156, 0.8754], ["Ga", 0.8453, 0.0439, 0.7565], ["O", 0.2875, 0.4251, 0.2934], ["O", 0.3966, 0.4406, 0.4957], ["O", 0.6115, 0.2472, 0.774], ["O", 0.0137, 0.9417, 0.5293], ["Ga", 0.3932, 0.4575, 0.8187], ["O", 0.156, 0.8681, 0.6158], ["Tb", 0.9515, 0.7472, 0.6566], ["Ga", 0.4338, 0.1752, 0.3166], ["Ga", 0.265, 0.2596, 0.2812], ["O", 0.4192, 0.9003, 0.5439], ["Ga", 0.8813, 0.7509, 0.7681], ["O", 0.2084, 0.2441, 0.4395], ["O", 0.274, 0.1709, 0.341], ["O", 0.7232, 0.0813, 0.785], ["O", 0.6099, 0.8156, 0.5929], ["O", 0.8793, 0.5742, 0.7896], ["O", 0.3554, 0.7963, 0.8955], ["Tb", 0.3132, 0.3842, 0.6845], ["O", 0.4789, 0.2364, 0.4439], ["Tb", 0.4129, 0.1439, 0.8136], ["Ga", 0.7758, 0.2471, 0.4721], ["O", 0.6615, 0.6255, 0.61], ["O", 0.6312, 0.8628, 0.8625], ["H", 0.867, 0.1959, 0.2967], ["H", 0.7065, 0.7221, 0.2538], ["H", 0.5957, 0.9489, 0.288], ["H", 0.0756, 0.1688, 0.2285], ["H", 0.6642, 0.4112, 0.8923], ["H", 0.8105, 0.1184, 0.9139], ["H", 0.5584, 0.1102, 0.9126], ["H", 0.1742, 0.8466, 0.9109]]}, "definitions": "The barrier for holes is the channel's valence edge less the insulator's, and that for electrons is the insulator's conduction edge less the channel's. By our own rule, the glass's valence edge passes over one filled level for every 20 anions, which in oxides usually puts it 0.2 to 0.7 eV under the highest, and with nitrogen can put it further. Its conduction edge passes over up to as many empty levels that are spread over fewer than ten atoms.", "run_times": ["r²SCAN and HSE06 on the channel in our DFT code, 2 runs (3 to 12 atoms): 24 to 45 s each on 16 vCPUs (AMD EPYC, Intel Xeon).", "melt, quench and vibrations of the glass with PET-MAD, 6 runs (110 atoms): 2,431 to 2,535 s each on 4 vCPUs (AMD EPYC).", "r²SCAN relaxation of the glass in our DFT code, 6 runs (110 atoms): 120 to 667 s each on 16 vCPUs (AMD EPYC).", "levels of the glass in our DFT code, once with HSE06 and twice with dielectric-dependent PBE0, 6 runs (110 atoms): 600 to 714 s each on 16 vCPUs (AMD EPYC, Intel Xeon).", "melt and quench of the film with PET-MAD, 16 runs (142 atoms): 2,154 to 3,027 s each on 4 vCPUs (AMD EPYC).", "relaxation of the sheet on the film with PET-MAD and D3, 16 runs (178 atoms): 396 to 761 s each on 4 vCPUs (AMD EPYC).", "r²SCAN+rVV10 relaxation of the stack in our DFT code, 15 runs (178 atoms): 100 to 294 s each on 16 vCPUs (AMD EPYC, Intel Xeon).", "r²SCAN+rVV10 relaxation of the stack in our DFT code, with no result as it stopped with an error, 2 runs: 269 to 291 s each on 16 vCPUs (AMD EPYC)."]}